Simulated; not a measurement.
{"formula": "La3Mg2Ga", "space_group": "Cmmm", "property": "orbital make-up of the electronic states", "method": {"name": "r²SCAN, with Löwdin's projections of the states", "program": "our DFT code", "known_error": "In our tests on 61 crystals, our DFT code and VASP agreed within 0.05 eV on a centre and 1 point on a share nine times in ten, but another choice of orbitals often changes a share by 10 to 60% of itself, and typically moves a centre by 0.1 eV, or by 0.3 for an early metal's d and 0.7 for a metal's p."}, "notes": ["Our DFT code projects the states on free atoms' orbitals, made orthogonal by Löwdin's method, and our own script averages over energy, so counts and shares are approximate.", "A shell's centre is the mean energy of the middle 80% of its filled states, over all its element's atoms, and its marks are the means around their 10% and 90% points. Its count includes its share of the bonds, so a formally empty shell has one too.", "Energies are from the Fermi level, and states are counted down to −12 eV, or −17 for La 5d, Ga 4s and Ga 4p. A shell may have gaps between its marks, so its centre is a mean and needn't be a level. Weight in a distant band can pull a mark far out, and the centre too.", "Densities of states are of both spins, and are converged to about 5%, except beside narrow peaks and in dips. Those at the Fermi level are averaged over about 0.1 eV, so beside a steep edge they take in its tail.", "The rest of the states lies in shells that aren't named, such as most elements' outer s, or in no orbital, as between the atoms. Most metals' empty p shells aren't projected on, so their neighbours' counts and shares take in part of that weight.", "The d shell of La is wide enough to take in part of the neighbours' states, so its weight in the filled states and at the Fermi level can be too high.", "The f shell of La is empty in the free atom, so its count is mixed in from other states, and its weight in the filled states and at the Fermi level depends much on the projection."], "values": {"filled_shells": {"La 5d": {"electrons_per_atom": 2.5, "centre_eV": -1.27, "lower_mark_eV": -3.5, "upper_mark_eV": -0.2}, "La 4f": {"electrons_per_atom": 0.1, "centre_eV": -0.72, "lower_mark_eV": -2.3, "upper_mark_eV": -0.1}, "Ga 4s": {"electrons_per_atom": 1.3, "centre_eV": -5.82, "lower_mark_eV": -6.3, "upper_mark_eV": -4.4}, "Ga 4p": {"electrons_per_atom": 2.1, "centre_eV": -1.31, "lower_mark_eV": -2.6, "upper_mark_eV": -0.3}}, "states_at_the_fermi_level_per_eV_per_atom": 0.99, "mean_states_per_eV_per_atom_in_ranges_from_the_fermi_level": {"−1.5 to 0 eV": 0.88, "−0.3 to 0 eV": 1.0, "0 to 0.3 eV": 0.88, "0 to 1.5 eV": 1.08}, "shares_at_the_fermi_level_percent": {"La 5d": 70, "Ga 4p": 9, "La 4f": 6, "the rest": 15}, "states_at_the_fermi_level_per_eV_per_atom_of_its_element": {"La 5d": 1.39, "La 4f": 0.13, "Ga 4s": 0.022, "Ga 4p": 0.54}}, "structure": {"cell": {"a": 5.518, "b": 16.752, "c": 3.868}, "sites": [["La", "2a", 0, 0, 0], ["La", "4i", 0, 0.3472, 0], ["Mg", "4j", 0, 0.179, 0.5], ["Ga", "2c", 0.5, 0, 0.5]], "relaxed_in": "r²SCAN", "starting_structure": "a calculated one from the Alexandria database"}, "ground_state": {"method": "r²SCAN", "program": "our DFT code", "energy_above_hull_meV_per_atom": 31, "magnetic_order": "none"}, "notes_on_the_results": {"notes": ["Within 1.5 eV of the Fermi level the density of states, per eV and atom and averaged over about 0.1 eV, is highest (1.79) at +1.10 eV. Within 1.5 eV of the Fermi level it is lowest (0.35) at +0.50 eV."]}, "run_times": {"this_property": ["Our DFT code, r²SCAN single point with density of states (6 atoms, 441 k-points, 2,873-point k-mesh for the density of states): 23 s on 16 vCPUs (AMD EPYC)."]}}